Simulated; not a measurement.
{"formula": "ZnCr2Se4", "space_group": "Fd-3m", "property": "vacancy", "of": {"defect": "Se vacancy", "charge": 0}, "method": {"name": "r²SCAN supercell, relaxed in a fixed cell", "program": "dft", "known_error": "In 25 pure metals the vacancy's energy was 0.3 eV from the measured one on average and up to 1.1 eV off, and five vacancies other than O's in compounds with a gap were 0.2 to 1.1 eV too low; no alloy or metallic compound was checked, and of magnetic compounds only two oxides, whose O vacancies were 0.3 and 0.9 eV too high."}, "notes": ["It is in a ferromagnetic supercell of 70 atoms that repeats every 10.5 Å.", "In the compound the chemical potential of Se is at most its element's, and wherever it is lower, the vacancy costs less by as much.", "This functional tends to spread electrons that may really be localised, with a distortion and a deep level, and no starting structure was made to localise a single one.", "Only the neutral defect was calculated, though in a crystal with a gap a charged one may cost less.", "The remaining notes are on the crystal's structure and ground state.", "r²SCAN can choose the wrong magnetic order, or give one to a crystal that really has none."], "caution": "The crystal's structure or ground state is in some doubt; see the notes after the results.", "structure": {"origin_choice": 2, "cell": {"a": 10.536}, "sites": [["Zn", "8a", 0.125, 0.125, 0.125], ["Cr", "16d", 0.5, 0.5, 0.5], ["Se", "32e", 0.2594, 0.2594, 0.2594]], "relaxed_in": "r²SCAN", "starting_structure": "a calculated one from the Materials Project"}, "values": {"formation_energy_with_its_atom_put_in_its_element_eV": 3.09, "the_same_with_no_atom_moved_eV": 3.46, "element_as": "trigonal Se (space group P3_121)", "change_of_net_moment_muB": 2.0}, "ground_state": {"method": "r²SCAN", "program": "dft", "energy_above_hull_meV_per_atom": 0, "magnetic_order": "ferromagnetic"}, "notes_on_the_results": {"notes": ["Relaxing moves the nearest atoms: 1 Zn by 0.60 Å outwards; 3 Cr by 0.11 Å outwards on average.", "The crystal's gap in r²SCAN is 0.68 eV, and the vacancy leaves 1.0 electrons in it, about 0.2 eV above the valence band, and 1.0 electrons in the conduction band or near it. Electrons or holes crowd the band of so small a cell, and an estimate of that, 0.22 eV, has been taken off the energy. Even so, the vacancy's energy can lie 0.5 eV from a lone one's.", "A learned potential (PET-OMat) gave DFT its first guess. It also pushed the atoms around this vacancy to look for other minima, and the lowest that it reached in that way led DFT to the same energy as another starting structure. From the undistorted crystal, DFT reached the same energy.", "The remaining notes are on the crystal's structure and ground state.", "The gap depends on the magnetic order: on the k-points of the final runs in r²SCAN, an order with opposed spins at +9.0 meV per Cr has a gap about 0.4 eV wider than the given order's.", "Without a U, the gap in r²SCAN of a compound with moments on an open d shell can be several times too narrow."]}, "run_times": {"this_property": ["The learned potential PET-OMat, relaxations of a supercell with a vacancy (69 atoms, 1 defect position): 49 s on 16 vCPUs (AMD EPYC).", "r²SCAN relaxation in a fixed cell, 4 runs (3×3×3 k-mesh, spin-polarised): from 4.1 min (69 atoms, 4 steps) to 7.3 min (69 atoms, 6 steps) on 16 vCPUs (AMD EPYC), summing to 21 min.", "r²SCAN single point, 5 runs (69 atoms, spin-polarised): from 3.0 min (3×3×3 k-mesh) to 5.6 min (45 k-points) on 16 vCPUs (AMD EPYC), summing to 22 min.", "r²SCAN single point, 2 runs (14 atoms, spin-polarised): 37 s (135 k-points) and 52 s (225 k-points) on 4 vCPUs (AMD EPYC).", "Together these used 12 vCPU-hours.", "Its runs, timed or not, include those on the perfect crystal, but not any shared ones behind its element's energy."]}}